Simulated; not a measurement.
{"fragment": "F", "formula": "F", "face": "NiAl(110)", "about": "Part of a network of reactions for the thermal atomic layer deposition of NiAl on itself. The slab was cut from the crystal at rev-vdW-DF2's lattice (a = 2.881 Å), and is 6.2 Å thick, with its lowest 50% of atoms held and Al and Ni outermost. In rev-vdW-DF2 it had the lowest surface energy of 8 endings of 5 low-index faces that aren't polar, each in its smallest cell, at chemical potentials midway between those of the film's equilibria with its two neighbouring solids. In rev-vdW-DF2's tests of this slab with Cl, CO and an adatom, a finer k-mesh than the energies' moved an energy of adsorption by up to 0.02 eV (1.2%), a wider cell (where the site was the same) by 0.01 eV (1.1%), and more held layers by 0.04 eV (2.9%), where the percentages are of those energies' mean size.", "method": "Plane-wave PAW DFT. rev-vdW-DF2 made the structures and vibrations, from starts that learned potentials proposed, and r²SCAN+rVV10, optB88-vdW and RPBE are single points on those structures. optB88-vdW is close kin to rev-vdW-DF2, so their agreement shows little, and RPBE has no dispersion, so it binds large fragments too weakly. A star marks what is adsorbed. Each fragment is alone in its cell on a clean face, where a film that grows is crowded and rough. Energies are electronic, with no zero-point energy unless they say so. The slab is Al32Ni32, with its lowest 32 atoms held, in a cell of 0.94 nm² by 22.5 Å, with a dipole correction. Its k-mesh is 2×2 shifted for structures and 3×3 for energies, which are extrapolated from a Gaussian smearing of 0.2 eV. Each energy had a search for lower electronic states. rev-vdW-DF2's also tested for a magnet, and the other methods have spin only where it found one. Free molecules and solids were relaxed in rev-vdW-DF2 too, in cells and meshes of their own, and each method has one cutoff for them and the slab. Atoms count as bonded within 1.22 times the sum of their covalent radii plus 0.1 Å, and hollows of different stacking aren't told apart. Wavenumbers are with the slab held still, so by the reduced mass the stretch of a bond to one of its atoms is too low, by up to about half where that atom is much the lighter.", "search": "The learned potential PET-MAD relaxed 32 starts, which were made by docking it at random sites. Another learned potential relaxed 48 more starts. DFT relaxed 5 of the proposed structures.", "known_errors": ["Against 9 binding energies of H, O and small molecules on Ru, Rh and Ir, derived from measurements, the mean absolute error was 0.33 eV (29% of the mean size) in rev-vdW-DF2, 0.49 (43%) in r²SCAN+rVV10, 0.33 (29%) in optB88-vdW and 0.29 (25%) in RPBE. In rev-vdW-DF2, all of them were too strong. RPBE's error is mostly that of NH₃ and two alkanes, which it binds too weakly or not at all. In rev-vdW-DF2, 7 differences between them of over 0.2 eV (0.61 on average) were 25% off, and 100% had the right sign. So rev-vdW-DF2 missed our pass mark (0.2 eV and 25%, with differences under 50% off and 85% right in sign). Trends between faces are barely tested. No measured case had a halogen, a precursor or a large ligand, or was on Mo or a compound.", "A random 75 early fragments were searched again, about three times as hard and from another seed. In rev-vdW-DF2 that found a state over 0.1 eV lower (3% of a mean formation energy) in 6 of them, by at most 0.8 eV. The larger ones among them had had about 50 to 65 starts on PET-MAD, where later ones have 112."], "adsorption_energy_eV": {"reaction": "F(g) → F*", "unpaired_electrons_in_the_gas": 1, "rev-vdW-DF2": -4.89, "r²SCAN+rVV10": -4.67, "optB88-vdW": -4.92, "RPBE": -4.44, "range": "0.48 eV, 10% of their mean size (0.25 eV without RPBE)", "signs": "agree"}, "formation_energy_eV": {"reaction": "HF(g) → F* + 0.5 H2(g)", "rev-vdW-DF2": -0.99, "r²SCAN+rVV10": -1.0, "optB88-vdW": -1.13, "RPBE": -0.76, "range": "0.37 eV, 38% of their mean size (0.14 eV without RPBE)", "signs": "agree"}, "desorption": {"about": "Whole, by detailed balance with an ideal gas, assuming that every collision sticks with no barrier, on 15 sites a nm². It may react sooner. The adsorbate's atoms vibrate harmonically on a rigid slab, with imaginary modes and those under 50 cm⁻¹ raised to that, which understates the entropy of what is loosely bound.", "°C": [200, 300, 400], "rev-vdW-DF2_zero_point_change_on_adsorbing_eV": 0.04, "free_energy_of_adsorption_at_10_Pa_eV": {"rev-vdW-DF2": [-3.92, -3.72, -3.52], "r²SCAN+rVV10": [-3.7, -3.51, -3.31], "optB88-vdW": [-3.95, -3.76, -3.56], "RPBE": [-3.47, -3.27, -3.08]}, "log10_rate_constant_per_s": {"rev-vdW-DF2": [-37.4, -28.5, -22.2], "r²SCAN+rVV10": [-35.2, -26.6, -20.6], "optB88-vdW": [-37.9, -28.8, -22.5], "RPBE": [-32.7, -24.6, -18.8], "range": [5.2, 4.2, 3.7], "range_without_RPBE": [2.7, 2.2, 1.9]}}, "in_rev-vdW-DF2": {"bonded": "F to 1 Al", "bonds_to_the_slab_Å": {"F1–Al(s)": [1.7]}, "bader_charge_e": -0.88, "work_function_eV": {"clean": 4.89, "with_it": 5.39}, "largest_move_of_a_slab_atom_Å": 0.27, "wavenumbers_cm-1": "72 80 555", "poses_and_their_eV_above_it_on_the_structures_mesh": [["F to 1 Al", 0.0], ["F to 2 Al", 0.07]], "structure_Å": "F1 0.00 0.00 1.96; Al(s) 0.01 -0.01 0.27"}, "run_times": ["a search for a fragment's poses with the learned potential PET-MAD (65 atoms): 64 s on 16 vCPUs (AMD EPYC).", "relaxations with a learned potential, and not DFT (65 atoms): 6 s on one shared H100.", "rev-vdW-DF2 relaxation of a slab, 6 runs (64 to 65 atoms): 23 to 81 s each on 16 vCPUs (AMD EPYC).", "rev-vdW-DF2 single point on a slab, with a search for lower electronic states, 4 runs (64 to 65 atoms): 11 to 239 s each on 16 vCPUs (AMD EPYC).", "r²SCAN+rVV10 single point on a slab, with a search for lower electronic states, 2 runs (64 to 65 atoms): 71 to 128 s each on 16 vCPUs (AMD EPYC).", "optB88-vdW single point on a slab, with a search for lower electronic states, 2 runs (64 to 65 atoms): 18 to 46 s each on 16 vCPUs (AMD EPYC).", "RPBE single point on a slab, with a search for lower electronic states, 2 runs (64 to 65 atoms): 17 to 32 s each on 16 vCPUs (AMD EPYC).", "rev-vdW-DF2 force constants of an adsorbate by finite differences in the DFT code (65 atoms): 80 s on 16 vCPUs (AMD EPYC)."]}